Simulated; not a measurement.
{"material": "amorphous SiO₂/largely crystalline HfO₂ with an oxide layer of 50% C and 50% Ta", "family": "dipole layers between amorphous silica and largely crystalline hafnia", "design": {"dopant": "Ta", "codopant": "C", "share": 50}, "added_cations_1e14_per_cm2": {"C": 3.63, "Ta": 3.63}, "method": "Learned potentials made this structure. NEP89 quenched the two films, and PET-MAD relaxed them, and then, with every mass set to 25 u, melted the middle of the stack at 5000 K, held it at 3200 K for 4.5 ps, cooled it to 1400 K in 9 ps and then to 100 K, and relaxed it. r²SCAN at 500 eV (PAW, Γ point, dipole correction) then relaxed it for up to 12 steps, towards 0.12 eV/Å. Atoms tagged 0 stayed where the potentials put them, and those tagged 2 moved as one body. The undoped stacks' and crystalline oxides' values were calculated beforehand in the DFT code, with the same PAW files. A threshold shift is the vacuum step of a blank, which is the same stack with a layer of HfO₂, less this stack's. In trials with C alone, no chain of bonds joined the silica to the hafnia in 12 of 16 cells. The shift of such a cell is that of two separate faces with the oxide between them, and not of a bonded gate stack. About half of the carbon was free CO₂.", "check_against_measurements": "This method missed its check: for six elements, differences between mean shifts were 0.32 V off, where 0.25 was allowed and predicting no change gives 0.44. That supports a large change's direction, and not its size. The other quantities are unchecked.", "limits": "There is no silicon channel, gate metal or fixed charge, and the layer was put at the interface by hand. The potentials have no explicit long-range electrostatics. PET-MAD's energies favour large dipoles more than r²SCAN's do, so it probably exaggerates differences between layers. The slab's free faces can set its gap. The melt's height is fixed by an assumed volume for each oxide, which the added thickness mostly repeats.", "note": "This is one small glass. Its step scatters from glass to glass by 0.6 to 1.2 V, depending on the layer, so only the mean of many is a prediction. A state's shares are as the DFT code divides it among the atoms, and another division would give other shares.", "zero_of_the_shifts": "The blank only adds HfO₂ to HfO₂, which should shift nothing, yet its vacuum step lies 0.26 ± 0.05 V from that of the stack with no layer, for an unknown cause. So the zero of these shifts is unsure by about that much, and those from the blank were mostly more negative than the measured ones.", "threshold_shift_of_all_cells_V": {"mean": -0.28, "standard_error": 0.088, "cells": 122, "mean_from_the_stack_with_no_layer": -0.017}, "r2SCAN": {"vacuum_step_hafnia_less_silica_eV": -2.152, "slab_gap_eV": 3.736, "highest_filled_state_shares": {"O": 0.93, "Si": 0.07, "Hf": 0.0, "Ta": 0.0, "C": 0.0}, "lowest_empty_state_shares": {"O": 0.39, "Si": 0.0, "Hf": 0.6, "Ta": 0.01, "C": 0.0}, "threshold_shift_V": 0.862, "largest_force_left_eV_per_angstrom": 0.35, "dopants": {"C": {"effective_coordination_number": 2.18, "oxygen_bond_angstrom": 1.188, "share_of_its_oxygens_on_Si": 0.11, "share_of_its_oxygens_on_Hf": 0.11}, "Ta": {"effective_coordination_number": 4.87, "oxygen_bond_angstrom": 1.937, "share_of_its_oxygens_on_Si": 0.19, "share_of_its_oxygens_on_Hf": 0.5}}, "Si_O_Si_bridges": 45, "oxygens_on_one_Si": 5, "O_O_bonds": 0}, "structure_from_the_learned_potentials": {"cell_angstrom": [10.5, 10.5, 30.0], "elements": "O O O Si O Si Si Si Si O O O Si O O Si O O Si O Si O O Si O Si O Si O Si O O O O O Si O O Si O Si O O O O O O Si O O O O O O O Si O Si Si Si Si O Si O O O O O Si O O O O Hf O Hf Hf O O O O O O O O O Hf Hf O O O Hf O Hf O O O O Hf O Hf O O O Hf O Hf Hf O O O O Hf Hf Hf O Hf Hf O Hf O O O Hf Hf Hf O O O Hf O Hf O O O O O O O O Hf O O O Ta O O O O Ta O O O O O C Ta O O O C O C O O O Ta C O O", "tags": "10100111100101111100001100001000111111010101001000010001111010110101010022122122122221112121112222212211211121221221111211112212122111212111122211111111111111111111111111", "positions_angstrom": [[1.946, 5.113, 10.718], [8.64, 5.703, 7.59], [2.305, 9.755, 9.0], [5.654, 4.928, 6.781], [6.681, 10.021, 8.89], [5.898, 0.875, 9.207], [10.176, 3.74, 13.187], [0.987, 5.865, 11.833], [1.354, 4.686, 9.253], [6.353, 4.644, 8.227], [8.553, 8.902, 7.472], [0.402, 2.662, 12.172], [1.719, 0.686, 8.572], [4.933, 0.411, 12.678], [7.203, 6.274, 11.682], [9.336, 9.63, 11.548], [4.586, 0.255, 10.023], [9.03, 2.079, 10.563], [2.967, 1.622, 6.002], [2.766, 3.223, 5.691], [8.082, 9.222, 8.97], [2.188, 3.916, 8.06], [7.568, 7.837, 9.676], [0.092, 2.399, 10.592], [8.873, 7.211, 5.443], [7.969, 4.474, 8.437], [9.904, 9.843, 5.431], [2.728, 4.519, 6.645], [8.857, 4.429, 12.53], [0.227, 0.651, 5.972], [0.451, 7.987, 6.813], [4.494, 1.259, 5.509], [7.465, 2.409, 13.014], [9.264, 9.795, 9.913], [8.228, 4.622, 9.988], [3.388, 9.026, 8.068], [1.204, 1.392, 9.938], [5.748, 8.7, 11.425], [8.563, 2.838, 6.049], [1.027, 8.256, 17.055], [8.208, 5.837, 6.02], [6.624, 1.647, 10.472], [2.876, 1.287, 7.596], [0.408, 9.517, 11.913], [8.455, 3.114, 7.663], [5.592, 3.574, 5.915], [0.772, 4.971, 13.189], [9.53, 8.482, 6.259], [0.432, 0.506, 7.588], [6.58, 5.996, 5.972], [1.726, 0.815, 5.31], [10.018, 6.215, 11.179], [4.114, 5.325, 6.906], [0.811, 6.047, 8.599], [7.326, 1.817, 5.634], [7.125, 7.832, 11.241], [3.122, 9.337, 11.647], [1.79, 8.81, 12.39], [4.625, 9.911, 11.432], [1.43, 6.865, 7.347], [7.827, 1.691, 11.614], [1.761, 5.754, 6.196], [8.569, 5.44, 11.329], [0.167, 3.687, 9.622], [8.563, 4.352, 5.364], [1.736, 7.222, 12.225], [5.712, 1.647, 7.748], [4.608, 9.472, 7.297], [5.797, 2.002, 6.177], [8.51, 0.33, 12.218], [2.737, 7.598, 7.977], [9.898, 2.016, 5.668], [8.252, 3.022, 22.876], [9.726, 10.021, 24.261], [3.9, 6.783, 19.632], [9.728, 3.022, 24.261], [1.889, 8.271, 23.158], [6.644, 8.338, 20.833], [0.522, 4.77, 24.629], [3.002, 6.521, 22.873], [9.616, 1.247, 20.437], [5.723, 6.523, 22.679], [8.581, 1.273, 24.69], [3.33, 4.772, 24.687], [8.25, 6.525, 22.877], [8.461, 1.492, 16.709], [5.584, 2.967, 20.558], [2.54, 8.174, 18.95], [0.521, 8.272, 24.632], [6.789, 6.319, 19.075], [5.722, 10.022, 22.68], [5.676, 10.279, 20.616], [4.329, 1.277, 20.885], [0.231, 6.515, 20.537], [0.475, 3.021, 22.673], [5.77, 1.271, 24.636], [3.004, 3.022, 22.873], [8.581, 8.274, 24.69], [4.476, 3.02, 24.263], [4.14, 9.609, 19.472], [7.139, 1.273, 23.165], [3.328, 1.272, 24.686], [1.569, 10.087, 19.026], [1.621, 8.22, 20.922], [7.14, 4.772, 23.163], [3.154, 6.286, 15.177], [5.553, 6.354, 20.591], [0.13, 9.993, 20.493], [0.473, 10.02, 22.674], [6.941, 4.651, 20.992], [0.473, 6.522, 22.674], [8.582, 4.774, 24.689], [8.033, 8.124, 19.205], [7.137, 8.273, 23.166], [1.891, 4.77, 23.158], [1.666, 4.788, 20.998], [2.946, 4.774, 19.344], [2.904, 1.218, 19.406], [9.619, 4.769, 20.769], [4.473, 10.021, 24.264], [9.531, 8.255, 20.776], [6.618, 8.569, 17.737], [1.532, 6.345, 18.932], [8.201, 4.773, 19.29], [1.89, 1.272, 23.157], [9.726, 6.522, 24.261], [1.594, 1.246, 21.037], [5.77, 4.771, 24.634], [1.698, 2.974, 19.09], [4.473, 6.52, 24.264], [5.725, 3.021, 22.679], [8.272, 1.294, 18.696], [9.287, 6.542, 18.972], [9.075, 9.869, 18.858], [3.328, 8.272, 24.685], [4.408, 4.666, 20.795], [0.521, 1.272, 24.629], [6.938, 1.374, 21.038], [4.093, 4.527, 17.35], [4.627, 7.275, 13.686], [0.225, 2.986, 20.486], [3.001, 10.022, 22.874], [8.25, 10.023, 22.877], [5.769, 8.272, 24.638], [4.728, 0.749, 14.54], [9.61, 3.104, 14.562], [4.135, 2.929, 19.1], [6.632, 6.338, 15.601], [1.882, 9.042, 14.015], [5.022, 2.979, 17.187], [6.64, 3.136, 18.708], [0.739, 0.012, 15.261], [2.746, 0.546, 14.429], [8.236, 5.308, 16.912], [9.294, 3.123, 18.888], [10.495, 8.199, 16.528], [5.082, 9.615, 17.515], [8.423, 8.398, 12.053], [3.729, 8.349, 17.377], [6.652, 3.388, 16.006], [7.419, 5.824, 16.253], [4.893, 9.743, 15.613], [1.721, 10.26, 14.617], [4.423, 2.401, 15.431], [4.223, 1.032, 17.614], [9.451, 8.09, 16.053], [7.854, 2.294, 15.076], [3.893, 6.78, 14.439], [6.434, 0.299, 18.804], [6.614, 0.892, 14.851]]}, "structure_after_r2SCAN": {"cell_angstrom": [10.5, 10.5, 30.0], "elements": "O O O Si O Si Si Si Si O O O Si O O Si O O Si O Si O O Si O Si O Si O Si O O O O O Si O O Si O Si O O O O O O Si O O O O O O O Si O Si Si Si Si O Si O O O O O Si O O O O Hf O Hf Hf O O O O O O O O O Hf Hf O O O Hf O Hf O O O O Hf O Hf O O O Hf O Hf Hf O O O O Hf Hf Hf O Hf Hf O Hf O O O Hf Hf Hf O O O Hf O Hf O O O O O O O O Hf O O O Ta O O O O Ta O O O O O C Ta O O O C O C O O O Ta C O O", "tags": "10100111100101111100001100001000111111010101001000010001111010110101010022122122122221112121112222212211211121221221111211112212122111212111122211111111111111111111111111", "positions_angstrom": [[1.989, 5.154, 10.675], [8.64, 5.703, 7.59], [2.308, 9.754, 9.003], [5.654, 4.928, 6.781], [6.681, 10.021, 8.89], [5.886, 0.866, 9.178], [10.315, 3.793, 13.096], [1.023, 5.934, 11.752], [1.374, 4.697, 9.235], [6.353, 4.644, 8.227], [8.553, 8.902, 7.472], [0.482, 2.7, 12.082], [1.719, 0.686, 8.572], [5.01, 0.492, 12.614], [7.231, 6.27, 11.67], [9.344, 9.624, 11.529], [4.596, 0.251, 10.017], [9.092, 2.024, 10.473], [2.967, 1.622, 6.002], [2.766, 3.223, 5.691], [8.082, 9.222, 8.97], [2.188, 3.916, 8.06], [7.56, 7.848, 9.688], [0.133, 2.41, 10.529], [8.873, 7.211, 5.443], [7.969, 4.474, 8.437], [9.904, 9.843, 5.431], [2.728, 4.519, 6.645], [8.951, 4.472, 12.523], [0.227, 0.651, 5.972], [0.451, 7.987, 6.813], [4.494, 1.259, 5.509], [7.566, 2.445, 12.864], [9.276, 9.778, 9.902], [8.239, 4.595, 9.994], [3.396, 9.019, 8.074], [1.256, 1.407, 9.929], [5.752, 8.695, 11.465], [8.563, 2.838, 6.049], [1.263, 7.931, 16.58], [8.208, 5.837, 6.02], [6.645, 1.674, 10.395], [2.876, 1.287, 7.596], [0.416, 9.595, 11.9], [8.455, 3.114, 7.663], [5.592, 3.574, 5.915], [0.874, 5.034, 13.105], [9.53, 8.482, 6.259], [0.432, 0.506, 7.588], [6.58, 5.996, 5.972], [1.726, 0.815, 5.31], [10.036, 6.242, 11.121], [4.114, 5.325, 6.906], [0.811, 6.047, 8.599], [7.326, 1.817, 5.634], [7.134, 7.831, 11.256], [3.148, 9.408, 11.718], [1.789, 8.88, 12.388], [4.657, 9.934, 11.436], [1.43, 6.865, 7.347], [7.866, 1.673, 11.482], [1.761, 5.754, 6.196], [8.599, 5.451, 11.307], [0.175, 3.712, 9.594], [8.563, 4.352, 5.364], [1.733, 7.305, 12.152], [5.712, 1.647, 7.748], [4.612, 9.474, 7.307], [5.797, 2.002, 6.177], [8.49, 0.324, 12.172], [2.737, 7.598, 7.977], [9.898, 2.016, 5.668], [8.626, 2.76, 22.229], [10.1, 9.759, 23.613], [4.25, 6.638, 19.144], [10.102, 2.759, 23.613], [2.262, 8.009, 22.51], [6.989, 8.075, 20.178], [0.896, 4.507, 23.981], [3.376, 6.259, 22.226], [9.998, 1.008, 19.89], [6.096, 6.261, 22.032], [8.954, 1.01, 24.042], [3.703, 4.509, 24.04], [8.624, 6.262, 22.23], [8.739, 1.296, 16.283], [5.927, 2.697, 19.922], [2.911, 7.93, 18.319], [0.895, 8.01, 23.984], [7.155, 6.047, 18.436], [6.095, 9.76, 22.032], [6.0, 10.003, 19.947], [4.683, 1.02, 20.25], [0.593, 6.265, 19.907], [0.849, 2.758, 22.025], [6.144, 1.009, 23.989], [3.378, 2.76, 22.225], [8.955, 8.012, 24.042], [4.849, 2.758, 23.616], [4.448, 9.447, 18.77], [7.513, 1.011, 22.517], [3.702, 1.01, 24.039], [1.904, 9.826, 18.393], [1.961, 7.986, 20.289], [7.514, 4.51, 22.516], [2.604, 5.783, 15.301], [5.92, 6.092, 19.953], [0.472, 9.722, 19.86], [0.846, 9.758, 22.026], [7.303, 4.397, 20.375], [0.847, 6.26, 22.027], [8.956, 4.512, 24.041], [8.389, 7.848, 18.565], [7.511, 8.011, 22.519], [2.265, 4.508, 22.51], [2.013, 4.529, 20.385], [3.278, 4.533, 18.707], [3.24, 0.926, 18.768], [9.972, 4.528, 20.165], [4.846, 9.759, 23.616], [9.878, 7.982, 20.159], [7.036, 8.296, 17.065], [1.92, 6.082, 18.328], [8.568, 4.519, 18.683], [2.264, 1.01, 22.509], [10.1, 6.26, 23.613], [1.991, 0.996, 20.379], [6.144, 4.509, 23.986], [2.086, 2.754, 18.466], [4.847, 6.258, 23.616], [6.099, 2.759, 22.031], [8.576, 1.064, 18.244], [9.664, 6.281, 18.351], [9.395, 9.637, 18.316], [3.702, 8.009, 24.038], [4.768, 4.387, 20.093], [0.895, 1.01, 23.981], [7.312, 1.082, 20.362], [4.581, 4.572, 16.986], [4.268, 6.524, 13.855], [0.602, 2.758, 19.854], [3.374, 9.76, 22.226], [8.624, 9.76, 22.229], [6.143, 8.009, 23.991], [4.764, 0.728, 14.48], [9.843, 3.075, 14.447], [4.512, 2.571, 18.382], [7.224, 6.377, 14.643], [1.769, 9.064, 14.027], [5.365, 2.968, 16.6], [7.054, 2.882, 18.196], [1.006, 0.002, 15.572], [2.803, 0.502, 14.343], [8.75, 5.42, 16.105], [9.684, 2.876, 18.304], [10.778, 8.03, 15.969], [5.477, 9.305, 16.797], [8.447, 8.392, 12.058], [4.114, 8.019, 16.757], [7.011, 3.528, 15.659], [7.966, 5.894, 15.376], [5.231, 9.407, 14.929], [1.807, 10.246, 14.706], [4.497, 2.629, 14.978], [4.605, 0.722, 16.674], [9.771, 8.053, 15.406], [8.076, 2.261, 14.797], [3.444, 6.154, 14.586], [6.728, 0.025, 18.153], [6.614, 1.037, 14.836]]}, "run_times": ["melt and quench of 2 cells with the learned potential PET-MAD, 64 runs (170 atoms): 2,721 to 7,234 s each on 4 vCPUs (AMD EPYC, Intel Xeon).", "r²SCAN relaxation, 125 runs (170 atoms): 143 to 1,451 s each on 16 vCPUs (AMD EPYC, Intel Xeon).", "HSE06 single point, 4 runs (170 atoms): 526 to 774 s each on 16 vCPUs (AMD EPYC, Intel Xeon)."]}